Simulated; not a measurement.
{"formula": "Cu5Zn7In", "space_group": "Imm2", "property": "optical response and colour of a metal", "method": {"name": "r²SCAN", "program": "dft", "known_error": "In our tests on 21 metals, its reflectance near 633 nm missed the measured one by 4 percentage points in the median, but by 19 to 28 in copper, TiN and AuAl₂, and in an earlier test by 38 in VN."}, "notes": ["The spectrum is that of independent particles, without local fields or spin–orbit coupling. The free electrons' damping isn't calculated, but taken as 0.1 eV. The transitions between bands are smeared by 0.1 eV, and their lifetimes, which would smooth peaks and dips, are left out.", "A reflectance is a flat surface's at normal incidence, and the colour is that of its mirror reflection in daylight. They and ε are means over polarisations. The film is free-standing and has that mean ε, and the sunlight is AM1.5G. The sphere is far smaller than the wavelength, and a value for a range is a mean over photon energy.", "r²SCAN puts the filled d bands of Cu too high, so any transitions from them begin too low, in a true metal by some tenths of an eV.", "The lowest plasmon is taken as the first energy at which ε₁ rises through zero with an ε₂ under 2, or under 5 if that zero is sharp. The strongest peak of energy loss can lie far higher. Over 8 eV ε₁ often grazes zero, so the plasmon can be many eV wide, and another zero could have counted. Its energy hasn't been tested against measurement."], "structure": {"cell": {"a": 4.92, "b": 8.566, "c": 8.534}, "sites": [["Cu", "2a", 0, 0, 0], ["Cu", "8e", 0.2487, 0.2496, 0.4765], ["Zn", "2a", 0, 0, 0.4514], ["Zn", "2b", 0, 0.5, 0.0693], ["Zn", "2b", 0, 0.5, 0.3778], ["Zn", "4d", 0, 0.1517, 0.7319], ["Zn", "4d", 0, 0.2124, 0.2238], ["In", "2b", 0, 0.5, 0.7139]], "relaxed_in": "r²SCAN", "starting_structure": "a calculated one from the Alexandria database"}, "values": {"unscreened_plasma_energy_of_free_electrons_eV": 5.24, "least_unscreened_plasma_energy_over_polarisations_eV": 5.11, "polarisation_of_plasmon_and_onset": "none, as they are those of the mean ε", "lowest_plasmon_eV": 12.54, "interband_onset_eV": null, "reflectance_percent": {"450 nm": 79, "550 nm": 82, "633 nm": 82, "650 nm": 82}, "permittivity_at_633_nm": {"ε1": -33, "ε2": 26}, "interband_ε2": {"0.5 eV": 79, "0.75 eV": 112, "1 eV": 96, "1.25 eV": 91, "1.5 eV": 59, "2 eV": 24, "3 eV": 8.3, "5 eV": 4.9}, "plasmonic_quality_−ε1/ε2_at_633_nm": 1.3, "colour_CIELAB": {"L*": 92, "a*": -1, "b*": 2, "C*": 2}, "sunlight_absorbed_by_an_opaque_piece_percent": 20, "daylight_through_a_10_nm_film_percent": 15, "width_of_hyperbolic_range_eV": 0.0, "absorption_of_a_small_sphere_in_water_um2_per_um3": {"400 to 700 nm": 8.4, "700 to 1350 nm": 1.6}, "mean_interband_ε2_from_800_to_2500_nm": 91}, "ground_state": {"method": "r²SCAN", "program": "dft", "energy_above_hull_meV_per_atom": 67, "magnetic_order": "none"}, "notes_on_the_results": {"notes": ["The free electrons' plasma energy is 5.24 eV (5.1 along a, 5.3 along b and 5.3 along c). The mean ε₁ first rises through zero at 0.55 eV, but with an ε₂ of 102 that is too damped to count as a plasmon. The lowest zero that is sharp, or has little loss, is the plasmon at 12.54 eV.", "Up to 8 eV, the mean ε₂ of the transitions between bands has a local peak of 112 at 0.8 eV. It is already over 1 at 0.3 eV, the lowest energy that is looked at, so no onset is given. A clear window, in which it stays under 1 just above the plasmon, is looked for only where the plasmon lies under 5 eV.", "At 633 nm, depending on the polarisation, it reflects 83% along a, 82% along b and 81% along c, a contrast of 2 points.", "The absorption of a small sphere of it in water has no strong, clear peak between 0.5 and 5 eV, but rises to 97 μm² per μm³ by 5 eV. The sphere's plasmon needs ε₁ near −3.5 and a small ε₂.", "From 0.68 eV to 1.15 eV, ε₁ is negative for one polarisation and positive for another, and that is the widest of several such stretches. But to count as hyperbolic it has to be larger in size than ε₂ in both, and no such range is 0.05 eV wide. Within that stretch it comes nearest at 1.00 eV, where ε is 27 + 98i along a, −26 + 97i along b and −28 + 101i along c."]}, "run_times": {"this_property": ["r²SCAN single point with independent-particle optics (13 atoms, 320 k-points, 80-point k-mesh for the optics, 154 bands, k·p interpolation between the k-points): 3.7 min on 4 vCPUs (Intel Xeon)."]}}